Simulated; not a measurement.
{"formula": "CuAlGeSe4", "space_group": "I-4", "property": "large polarons", "method": {"name": "r²SCAN, by Fröhlich's model and Feynman's solution of it, from the band masses, the Born charges and the vibrations at Γ", "program": "dft", "known_error": "In our tests on six simple semiconductors and halides, the electrons' coupling lay within 20% of the value that follows from measurements in five (listed by Devreese, arXiv:cond-mat/0004497) and was half of it in CuCl (whose measured phonon we took from memory), and holes, edges of d or f bands and compounds of Pb, Bi or Po weren't tested."}, "notes": ["Spin–orbit coupling is left out. Where an edge is made of the levels of Se, other than s levels, it can change that carrier's mass severalfold, and the other values change with the mass.", "Masses are in electron masses, at the polar phonons' energy from each band edge, and α is the Fröhlich coupling. The model leaves out short-range forces, which can trap a carrier whatever its α.", "Here k is in the reciprocal vectors of the cell that is given.", "The remaining notes are on the crystal's structure and ground state.", "r²SCAN puts Cu's and Ag's filled d levels too high, so such a compound's gap is typically 0.6 to 1.1 eV too narrow, and can close."], "caution": "Some of these results are doubtful; see the notes after them.", "structure": {"cell": {"a": 5.526, "c": 10.735}, "sites": [["Cu", "2a", 0, 0, 0], ["Al", "2c", 0, 0.5, 0.25], ["Ge", "2b", 0, 0, 0.5], ["Se", "8g", 0.2359, 0.2582, 0.6312]], "relaxed_in": "r²SCAN", "starting_structure": "a calculated one from the Materials Project"}, "values": {"electron_frohlich_coupling": null, "electron_polaron_binding_meV": null, "electron_polaron_mass_m_e": null, "hole_frohlich_coupling": 0.471, "hole_polaron_binding_meV": 16, "hole_polaron_mass_m_e": 0.87, "mean_longitudinal_polar_phonon_meV": 33}, "ground_state": {"method": "r²SCAN", "program": "dft", "energy_above_hull_meV_per_atom": 0, "magnetic_order": "none"}, "notes_on_the_results": {"notes": ["ε∞ is 8.27 and ε₀ is 10.4, and 1/ε∞ − 1/ε₀, as a mean over directions, is 0.0250. The longitudinal polar modes that screen most lie between 18 and 46 meV.", "Electrons, at the zone-boundary point k = (0.5, 0.5, 0): the conductivity mass is 0.34, and α uses ⟨√m⟩² = 0.35. Summed over the polar modes, α is 0.31, and with a mean phonon of 33 meV the length √(ħ/2mω) is 18.0 Å. The polaron is bound by 10.2 meV, and its mass is 0.36. By direction and band, the masses run from about 0.23 to 0.69 or more, so one mass stands for them only roughly. None of these numbers for the electrons counts as a value, since in r²SCAN another valley at the zone-boundary point k = (0, 0, 1), or a flat stretch of the band, lies within 0.05 eV of their edge, and the model leaves that out.", "Holes, at Γ: the conductivity mass is 0.78, and α uses ⟨√m⟩² = 0.83, over 2 bands. Summed over the polar modes, α is 0.47, and with a mean phonon of 33 meV the length √(ħ/2mω) is 11.7 Å. The polaron is bound by 15.7 meV, and its mass is 0.87. With the band's anisotropy, the coupling adds to the polaron's mass, to first order, as α = 0.65 would in a round band. By direction and band, the masses run from about 0.17 to 8.0 or more, so one mass stands for them only roughly.", "Each band within 0.12 eV of an edge is calculated out to 0.4 Å⁻¹ from it, and interpolated smoothly between the calculated directions. The conductivity mass is from the carriers' mean squared speed in those bands, by Boltzmann's weights. Their kT is set to two fifths of the phonons' energy, so that a parabolic band's current would be carried at that energy.", "For the coupling and the range of masses, a band is taken as a parabola in each direction, which understates α and the polaron's mass where it flattens further out. Where it doesn't reach the phonons' energy, the parabola is fitted where it comes nearest to that, and is rough. In the coupling, a split-off band counts by its Boltzmann factor at 300 K, or is left out if it's over 0.04 eV away and flat in some direction. A polaron's mass is the conductivity mass times the factor that Feynman's whole solution gives for the ellipsoid that best fits its band.", "With so narrow a calculated gap, ε∞ and a light band's mass can be far off, and the polarons' values with them."]}, "run_times": {"this_property": ["r²SCAN DFPT Γ-point phonons, permittivity and Born charges with their ground state (7 atoms, 128 k-points, further k-points of its own for the field's response): 84 s on 4 vCPUs (AMD EPYC 9R45).", "r²SCAN single point with band energies, 5 runs (7 atoms, 4×4×4 k-mesh): from 6 s (bands at 6 k-points) to 33 s (bands at 91 k-points) on 4 vCPUs, summing to 84 s.", "r²SCAN single point with band energies (7 atoms, 4×4×4 k-mesh, bands at 169 k-points): 25 s on 4 vCPUs (Intel Xeon).", "Together these used 13 vCPU-minutes."]}}